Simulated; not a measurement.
{"formula": "YNi2PaO6", "space_group": "P2_1/c", "property": "magnetic ordering temperature, exchange couplings and magnons", "method": {"name": "r²SCAN+U (U = 2.4 eV on Ni) fit to collinear orders' energies, with a classical Monte Carlo", "program": "The DFT code and UppASD 6.0.2", "known_error": "On oxides and fluorides with a U it was mostly too low, and came within a quarter of the measured ordering temperature for 7 of 9 in our first test but only 1 of 11 in a second, where it gave 0.1 to 2 times the measured one, and it was far too high for a ferromagnetic iodide."}, "notes": ["The couplings are from the energies of collinear orders, with the relaxed crystal held. 23 runs were made, in cells of up to 40 atoms. The k-meshes have 24 to 36 points.", "The magnons are from linear spin-wave theory without anisotropy.", "The Curie–Weiss temperature is much rougher than an ordering temperature, and can have the wrong sign where couplings compete.", "A coupling's neighbours are the number of such pairs that an atom of its first site has, on average.", "With the same couplings, quantum spins S would have mean-field and Curie–Weiss temperatures (S + 1)/S times as large as these classical ones.", "With a U the couplings and magnons may still be too strong. Classical spins order too low, which can hide that in the temperature.", "The values leave out spin–orbit coupling.", "The remaining notes are on the crystal's structure and ground state.", "Few compounds of Pa have been made, so a missing competing phase is likelier than usual.", "In our tests on oxides of divalent Mn or Ni, the gap in r²SCAN with a U was mostly too narrow, by up to 1.8 eV.", "r²SCAN+U can choose the wrong magnetic order, or give one to a crystal that really has none."], "values": {"neel_temperature_K": 19, "mean_field_temperature_K": 32, "curie_weiss_temperature_K": 23, "model_keeps_the_order": true, "magnon_bandwidth_meV": 15, "fastest_magnon_speed_km_per_s": 1.2, "slowest_magnon_speed_km_per_s": 0.67, "mean_spins_with_what_they_induce_μB": {"Ni": 2.0}, "chief_couplings": [{"pair": "Ni–Ni", "distance_Å": 3.79, "neighbours": 2, "spins": "parallel", "J_meV": 2.92}, {"pair": "Ni–Ni", "distance_Å": 4.04, "neighbours": 2, "spins": "parallel", "J_meV": 0.66}, {"pair": "Ni–Ni", "distance_Å": 4.11, "neighbours": 1, "spins": "opposed", "J_meV": -0.19}, {"pair": "Ni–Ni", "distance_Å": 4.18, "neighbours": 1, "spins": "opposed", "J_meV": -1.12}, {"pair": "Ni–Ni", "distance_Å": 5.48, "neighbours": 2, "spins": "parallel", "J_meV": -0.04}, {"pair": "Ni–Ni", "distance_Å": 5.55, "neighbours": 2, "spins": "opposed", "J_meV": -0.03}, {"pair": "Ni–Ni", "distance_Å": 5.59, "neighbours": 2, "spins": "opposed", "J_meV": -0.13}, {"pair": "Ni–Ni", "distance_Å": 5.8, "neighbours": 2, "spins": "opposed", "J_meV": 0.08}, {"pair": "Ni–Ni", "distance_Å": 5.84, "neighbours": 2, "spins": "opposed", "J_meV": 0.06}, {"pair": "Ni–Ni", "distance_Å": 6.75, "neighbours": 1, "spins": "opposed", "J_meV": 0.11}, {"pair": "Ni–Ni", "distance_Å": 6.77, "neighbours": 1, "spins": "opposed", "J_meV": 0.03}]}, "structure": {"cell": {"a": 5.481, "b": 5.587, "c": 9.873, "beta": 123.13}, "sites": [["Y", "2a", 0, 0, 0], ["Ni", "4e", 0.2322, 0.0228, 0.7482], ["Pa", "2d", 0.5, 0, 0.5], ["O", "4e", 0.1051, 0.127, 0.2527], ["O", "4e", 0.2452, 0.6575, 0.0811], ["O", "4e", 0.4375, 0.1711, 0.0856]], "relaxed_in": "r²SCAN+U (U = 2.4 eV on Ni)", "starting_structure": "a calculated one from the Alexandria database"}, "ground_state": {"method": "r²SCAN+U", "program": "dft", "energy_above_hull_meV_per_atom": 267, "magnetic_order": "antiferromagnetic"}, "notes_on_the_results": {"notes": ["They are fitted to E = −Σ J e·e over pairs of unit vectors, so a positive J favours parallel spins. There are 14 couplings, out to 6.8 Å, which take in those of longer bonds. Of the couplings, 3 are too small to tell from none, and taken as none. The fit misses the energies by 0.02 meV per spin, where those energies span 8.3 meV per spin.", "All of one atom's couplings add up to: Ni +8.30 meV. In such a sum each counts as positive where it favours this order. In the model, parallel spins lie 1.2 meV per spin above this order, with the structure held.", "In the model this order is stable against every small turn, so no spiral, canting or other order lies lower."]}, "run_times": {"this_property": ["r²SCAN+U single point, 3 runs (20 atoms, 36 k-points, spin-polarised): 26 to 54 s each on 4 vCPUs (AMD EPYC), summing to 2.0 min.", "r²SCAN+U single point, 20 runs (spin-polarised): from 25 s (20 atoms, 36 k-points) to 2.0 min (40 atoms, 24 k-points) on 16 vCPUs, summing to 20 min.", "UppASD, classical Heisenberg Monte Carlo temperature scan with the model's ground state and spin waves (4 spins and 36 couplings per cell, supercells of some thousands of spins): 19 s on 16 vCPUs (AMD EPYC).", "Together these used 5.6 vCPU-hours."]}}